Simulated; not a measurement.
{"material": "amorphous Si₀.₈Ta₀.₂O₂.₁ on InGaAs₂", "family": "amorphous insulators on silicon, germanium and other cubic channels", "design": {"channel": "InGaAs2", "host": "Si", "guest": "Ta", "share": 0.2, "nitrogen": 0}, "what": "one periodic stack of amorphous Si₀.₈Ta₀.₂O₂.₁ and InGaAs₂(001), with two interfaces", "formula": "Ga24In24Ta10As40O117Si40", "method": "A stack is periodic, with two abrupt interfaces on InGaAs₂(001), and has no native oxide, interlayer, hydrogen or fixed charge. Both of the channel's faces end in Ga and In. The insulator has just enough extra anions to take the electrons of the faces' cut bonds. The channel is an unstrained, ordered cell of eight atoms, and not a random alloy. The insulator was melted and quenched between the faces by the learned potential PET-MAD, with every mass set to 25 u, under restraints that keep the channel whole, its back bonds free of anions, the anions apart and the film unpolarised. Then r²SCAN relaxed it for up to about eight steps at one k-point, with the channel's inner planes held, and lined up the two sides by the potentials at their atoms. The insulator's edges are medians over 6 cells of the glass alone, which PET-MAD quenched and r²SCAN relaxed. They are from PBE0 with 1/ε∞ of exact exchange, in one snapshot of PET-MAD's zero-point and 300 K vibrations. The channel's edges are HSE06's at r²SCAN's lattice, with the valence edge raised as spin–orbit coupling raises r²SCAN's. The code is our DFT code, but for the channel's lattice and spin–orbit shift and the glass's ε∞, which are VASP's.", "check_against_measurements": {"summary": "This method failed its check, against internal photoemission from one group on 12 channels and photoemission from seven groups on silicon. Between channels, a change in the insulator's conduction edge over the channel's valence edge was 0.68 eV off (root mean square), where 0.5 was allowed and predicting no change gives 0.70. A change of insulator was 0.69 eV off for electrons, against 0.64, and 0.87 for holes, against 0.92. Without silica, both were about twice as far off as predicting no change. Against internal photoemission, the conduction edges of insulators other than silica lay 0.5 eV too low on silicon, on average, and 0.5 eV too high on germanium. Barriers for holes were 0.7 eV too high on average, and Al₂O₃'s and HfO₂'s on silicon 0.9 to 2.3 eV too high. Nine of the alloy channels weren't compared, SiGe among them. The channel's gap, which the barrier for electrons subtracts, is unchecked, as are the density, the permittivity and the bonds.", "properties": {}}, "caveats": ["The potential feels no long-range field, and it sets where the ions near the interface end up, and so the interface's dipole. Melting eight pairs again in r²SCAN moved their mean barriers by up to 0.7 eV, and the standard errors leave that out.", "A stack has a gap if r²SCAN gives it over 0.3 eV at its one k-point. The others are averaged in, and the mean is unsound if they are the majority.", "By our own rule, a cell is partly crystallised if its cations' strongest Bragg peak is over half a perfect crystal's. Glassy ones have 0.15 to 0.4 of it, and some lie between.", "The hybrid's gaps of these glasses can miss those of real films by about 2 eV either way. Silica's is 9.9 eV against a measured 8.9 (Afanas'ev and Stesmans, 2000)."], "this_stack": {"electron_barrier_ev": 3.382, "hole_barrier_ev": 4.344, "r2scan_gap_at_one_k_point_ev": 1.397}, "mean_of_all_stacks": {"electron_barrier_ev": 3.354, "hole_barrier_ev": 4.369, "percent_with_a_gap": 100.0}, "partly_crystallised": false, "strongest_bragg_peak_of_the_cations": 0.208, "mean_atom_of_the_channel_faces": {"bonds_to_insulator_anions": 2.188, "bonds_to_insulator_cations": 0.188, "bonds_along_the_face": 0.0, "share_with_under_four_bonds": 0.0}, "largest_force_left_ev_angstrom": 0.065, "quench_ps": 13.8, "structure_from_learned_potential": {"lattice_angstrom": [[11.782, 0.0, 0.0], [0.0, 11.782, 0.0], [0.0, 0.0, 34.998]], "sites_fractional": [["Ga", 0.0197, 0.9658, 0.4279], ["In", 0.2426, 0.2573, 0.4251], ["Ga", 0.9681, 0.4721, 0.4137], ["In", 0.2925, 0.7877, 0.4182], ["Ga", 0.4727, 0.0809, 0.43], ["In", 0.7428, 0.2268, 0.4312], ["Ga", 0.4949, 0.5042, 0.4206], ["In", 0.7117, 0.7369, 0.4039], ["As", 0.1116, 0.3735, 0.377], ["As", 0.3755, 0.1507, 0.374], ["As", 0.1212, 0.8638, 0.3779], ["As", 0.3881, 0.6299, 0.3771], ["As", 0.6167, 0.3677, 0.384], ["As", 0.8934, 0.1122, 0.3878], ["As", 0.59, 0.8925, 0.3767], ["As", 0.8808, 0.6251, 0.3769], ["Ga", 0.9955, 0.2398, 0.3389], ["In", 0.2494, 0.0019, 0.3369], ["Ga", 0.001, 0.7492, 0.3353], ["In", 0.249, 0.5019, 0.3368], ["Ga", 0.5053, 0.2593, 0.3358], ["In", 0.7533, 0.0002, 0.3399], ["Ga", 0.5039, 0.7532, 0.3344], ["In", 0.7427, 0.4916, 0.3372], ["As", 0.1151, 0.125, 0.2946], ["As", 0.385, 0.375, 0.2946], ["As", 0.1151, 0.625, 0.2946], ["As", 0.385, 0.875, 0.2946], ["As", 0.6151, 0.125, 0.2946], ["As", 0.885, 0.375, 0.2946], ["As", 0.6151, 0.625, 0.2946], ["As", 0.885, 0.875, 0.2946], ["Ga", 0.0, 0.0, 0.2525], ["In", 0.25, 0.25, 0.2525], ["Ga", 0.0, 0.5, 0.2525], ["In", 0.25, 0.75, 0.2525], ["Ga", 0.5, 0.0, 0.2525], ["In", 0.75, 0.25, 0.2525], ["Ga", 0.5, 0.5, 0.2525], ["In", 0.75, 0.75, 0.2525], ["As", 0.1151, 0.375, 0.2104], ["As", 0.385, 0.125, 0.2104], ["As", 0.1151, 0.875, 0.2104], ["As", 0.385, 0.625, 0.2104], ["As", 0.6151, 0.375, 0.2104], ["As", 0.885, 0.125, 0.2104], ["As", 0.6151, 0.875, 0.2104], ["As", 0.885, 0.625, 0.2104], ["Ga", 0.0, 0.25, 0.1683], ["In", 0.25, 0.0, 0.1683], ["Ga", 0.0, 0.75, 0.1683], ["In", 0.25, 0.5, 0.1683], ["Ga", 0.5, 0.25, 0.1683], ["In", 0.75, 0.0, 0.1683], ["Ga", 0.5, 0.75, 0.1683], ["In", 0.75, 0.5, 0.1683], ["As", 0.1151, 0.125, 0.1262], ["As", 0.385, 0.375, 0.1262], ["As", 0.1151, 0.625, 0.1262], ["As", 0.385, 0.875, 0.1262], ["As", 0.6151, 0.125, 0.1262], ["As", 0.885, 0.375, 0.1262], ["As", 0.6151, 0.625, 0.1262], ["As", 0.885, 0.875, 0.1262], ["Ga", 0.9961, 0.0104, 0.0859], ["In", 0.2467, 0.2505, 0.0828], ["Ga", 0.9903, 0.5111, 0.0873], ["In", 0.2464, 0.7565, 0.0844], ["Ga", 0.4994, 0.0035, 0.0837], ["In", 0.742, 0.2558, 0.0821], ["Ga", 0.5071, 0.4958, 0.0867], ["In", 0.7416, 0.7541, 0.0831], ["As", 0.1105, 0.3945, 0.048], ["As", 0.3853, 0.1263, 0.0388], ["As", 0.1274, 0.9065, 0.0458], ["As", 0.3916, 0.6222, 0.0496], ["As", 0.6091, 0.3855, 0.0386], ["As", 0.8954, 0.1422, 0.0422], ["As", 0.6044, 0.8792, 0.0384], ["As", 0.8757, 0.6237, 0.0432], ["Ga", 0.9967, 0.2957, 0.0013], ["In", 0.2838, 0.9831, 0.9922], ["Ga", 0.0073, 0.7641, 0.0182], ["In", 0.2565, 0.5037, 0.0073], ["Ga", 0.4704, 0.2782, 0.9983], ["In", 0.7775, 0.9899, 0.0091], ["Ga", 0.4698, 0.7441, 0.0008], ["In", 0.7695, 0.4805, 0.9944], ["O", 0.0983, 0.0551, 0.694], ["O", 0.6103, 0.119, 0.4468], ["O", 0.7506, 0.5287, 0.775], ["O", 0.5921, 0.4709, 0.8227], ["O", 0.0277, 0.1118, 0.5991], ["O", 0.5505, 0.0556, 0.7204], ["Si", 0.618, 0.1673, 0.5859], ["Ta", 0.9417, 0.39, 0.6271], ["O", 0.3386, 0.9854, 0.9367], ["Si", 0.5941, 0.7012, 0.4791], ["O", 0.7532, 0.7651, 0.9543], ["O", 0.6274, 0.6837, 0.8178], ["O", 0.9017, 0.8299, 0.6812], ["O", 0.341, 0.1425, 0.4607], ["O", 0.6741, 0.1688, 0.5433], ["O", 0.3938, 0.5522, 0.7019], ["O", 0.921, 0.5159, 0.821], ["O", 0.849, 0.7423, 0.5124], ["Si", 0.3199, 0.6991, 0.8558], ["Si", 0.3734, 0.453, 0.5041], ["Si", 0.6662, 0.0283, 0.7445], ["Ta", 0.251, 0.4386, 0.8718], ["Si", 0.0675, 0.8036, 0.7872], ["Si", 0.278, 0.9238, 0.5509], ["Si", 0.2876, 0.4681, 0.7088], ["Si", 0.3334, 0.776, 0.7804], ["Si", 0.1543, 0.2921, 0.5129], ["O", 0.4495, 0.7148, 0.8679], ["Si", 0.0818, 0.0883, 0.5573], ["Si", 0.5303, 0.9396, 0.8112], ["O", 0.8883, 0.2936, 0.5878], ["O", 0.9603, 0.4652, 0.7488], ["O", 0.4822, 0.4123, 0.5294], ["O", 0.8034, 0.9642, 0.8669], ["Si", 0.7087, 0.5563, 0.6063], ["O", 0.0344, 0.356, 0.5247], ["O", 0.2638, 0.3764, 0.5159], ["O", 0.5074, 0.8359, 0.6244], ["Si", 0.8673, 0.4581, 0.7825], ["Si", 0.2808, 0.0171, 0.4683], ["O", 0.4027, 0.4429, 0.4584], ["O", 0.4835, 0.0638, 0.8194], ["Si", 0.3443, 0.089, 0.9075], ["O", 0.3737, 0.7342, 0.7396], ["O", 0.8324, 0.508, 0.5148], ["O", 0.6458, 0.6505, 0.6326], ["O", 0.9114, 0.1163, 0.8083], ["O", 0.3703, 0.1817, 0.7061], ["O", 0.2633, 0.6007, 0.8804], ["O", 0.2341, 0.8079, 0.8592], ["Si", 0.6567, 0.6766, 0.9379], ["O", 0.8399, 0.3226, 0.788], ["Si", 0.2282, 0.2946, 0.9519], ["O", 0.3146, 0.9873, 0.5118], ["Si", 0.2938, 0.2452, 0.7379], ["O", 0.6953, 0.5509, 0.9482], ["Si", 0.5799, 0.7423, 0.8567], ["O", 0.9106, 0.8706, 0.451], ["O", 0.2038, 0.837, 0.7739], ["O", 0.5921, 0.6226, 0.4405], ["O", 0.33, 0.3761, 0.7406], ["O", 0.4698, 0.1421, 0.8953], ["O", 0.1182, 0.0457, 0.7619], ["O", 0.5822, 0.8782, 0.8488], ["O", 0.1492, 0.9664, 0.559], ["O", 0.9432, 0.1803, 0.7386], ["O", 0.6937, 0.7958, 0.4646], ["Si", 0.429, 0.0596, 0.6987], ["O", 0.4812, 0.2843, 0.8243], ["O", 0.1991, 0.3946, 0.9207], ["O", 0.8078, 0.4857, 0.6283], ["Si", 0.5748, 0.2172, 0.9123], ["O", 0.9114, 0.8658, 0.99], ["Si", 0.0705, 0.1404, 0.7306], ["O", 0.4369, 0.0279, 0.6547], ["O", 0.8793, 0.3588, 0.9784], ["O", 0.1227, 0.6831, 0.9955], ["O", 0.7115, 0.1857, 0.6191], ["O", 0.2289, 0.6096, 0.6282], ["Si", 0.5015, 0.3992, 0.5753], ["O", 0.6513, 0.6363, 0.5143], ["O", 0.2546, 0.7406, 0.4717], ["O", 0.9898, 0.648, 0.7111], ["O", 0.8556, 0.3782, 0.4366], ["O", 0.779, 0.9652, 0.5021], ["Si", 0.0381, 0.5818, 0.8304], ["O", 0.9287, 0.2579, 0.657], ["O", 0.1305, 0.26, 0.4689], ["O", 0.3316, 0.9707, 0.7169], ["O", 0.3464, 0.5831, 0.5168], ["Si", 0.7943, 0.0583, 0.9029], ["O", 0.9469, 0.8138, 0.9157], ["Si", 0.2278, 0.7169, 0.9672], ["O", 0.3025, 0.7892, 0.5432], ["O", 0.066, 0.6695, 0.7947], ["O", 0.558, 0.0436, 0.5927], ["O", 0.7597, 0.9602, 0.7203], ["O", 0.4731, 0.7508, 0.4915], ["O", 0.2645, 0.4023, 0.6688], ["O", 0.414, 0.4498, 0.8691], ["Si", 0.8581, 0.847, 0.9472], ["O", 0.6102, 0.4757, 0.5886], ["O", 0.6958, 0.8571, 0.6585], ["O", 0.5548, 0.2422, 0.9568], ["O", 0.0083, 0.8429, 0.7472], ["O", 0.8283, 0.0496, 0.5754], ["O", 0.1579, 0.2452, 0.7287], ["O", 0.7786, 0.6288, 0.5742], ["O", 0.2939, 0.0728, 0.8646], ["O", 0.1485, 0.0059, 0.4564], ["Ta", 0.1774, 0.9428, 0.7225], ["Si", 0.6286, 0.5684, 0.7922], ["Si", 0.8169, 0.8461, 0.4831], ["O", 0.327, 0.3467, 0.9817], ["O", 0.8042, 0.9796, 0.9421], ["Ta", 0.2389, 0.4657, 0.6196], ["O", 0.5238, 0.2686, 0.5874], ["O", 0.9101, 0.1238, 0.8902], ["O", 0.1706, 0.188, 0.5431], ["O", 0.8321, 0.242, 0.4915], ["Si", 0.4695, 0.6494, 0.7217], ["O", 0.3219, 0.8044, 0.9883], ["O", 0.0137, 0.4949, 0.4634], ["Ta", 0.918, 0.395, 0.4901], ["O", 0.3539, 0.9582, 0.5878], ["O", 0.2912, 0.5998, 0.9599], ["Ta", 0.8746, 0.1471, 0.6185], ["O", 0.2671, 0.2936, 0.8486], ["O", 0.0354, 0.6696, 0.8665], ["O", 0.5459, 0.5937, 0.7558], ["O", 0.368, 0.9446, 0.4395], ["Si", 0.7823, 0.6302, 0.5287], ["O", 0.1303, 0.8206, 0.6907], ["O", 0.85, 0.0298, 0.656], ["O", 0.9806, 0.091, 0.5251], ["O", 0.5407, 0.7245, 0.6916], ["O", 0.0066, 0.4598, 0.674], ["O", 0.594, 0.3297, 0.8861], ["Ta", 0.3665, 0.1742, 0.8278], ["O", 0.6558, 0.7017, 0.8922], ["Si", 0.0334, 0.518, 0.7135], ["O", 0.0894, 0.4189, 0.6042], ["Si", 0.8529, 0.1929, 0.7735], ["Si", 0.5239, 0.3875, 0.8508], ["O", 0.0089, 0.8749, 0.8214], ["O", 0.3817, 0.4391, 0.5948], ["O", 0.0708, 0.9717, 0.8804], ["Si", 0.5965, 0.7654, 0.6509], ["O", 0.3181, 0.6719, 0.8097], ["O", 0.6294, 0.9468, 0.7795], ["Ta", 0.8162, 0.1037, 0.5258], ["Ta", 0.9455, 0.0166, 0.8487], ["Si", 0.466, 0.9651, 0.614], ["O", 0.1185, 0.2469, 0.9733], ["O", 0.4202, 0.8676, 0.7967], ["O", 0.1692, 0.5231, 0.7236], ["Si", 0.004, 0.7787, 0.7045], ["O", 0.1716, 0.7885, 0.9324], ["O", 0.7304, 0.1413, 0.7615], ["O", 0.5378, 0.7136, 0.9569], ["O", 0.687, 0.1368, 0.9078], ["O", 0.3089, 0.1778, 0.7782], ["Ta", 0.0924, 0.8109, 0.8867], ["Si", 0.341, 0.7166, 0.5058], ["O", 0.2855, 0.1933, 0.9295], ["O", 0.1307, 0.4821, 0.8375], ["Si", 0.8003, 0.9223, 0.6778]]}, "structure_after_r2scan": {"lattice_angstrom": [[11.782, 0.0, 0.0], [0.0, 11.782, 0.0], [0.0, 0.0, 34.998]], "sites_fractional": [["Ga", 0.0228, 0.9588, 0.4286], ["In", 0.2673, 0.2711, 0.4287], ["Ga", 0.9706, 0.4639, 0.4128], ["In", 0.2919, 0.7831, 0.4167], ["Ga", 0.4758, 0.0712, 0.4281], ["In", 0.7451, 0.2195, 0.4293], ["Ga", 0.4905, 0.4955, 0.4189], ["In", 0.7125, 0.7292, 0.4025], ["As", 0.1175, 0.3649, 0.3786], ["As", 0.3764, 0.1526, 0.3741], ["As", 0.1211, 0.8608, 0.3771], ["As", 0.3867, 0.6251, 0.3762], ["As", 0.6167, 0.3631, 0.3835], ["As", 0.8971, 0.1073, 0.3871], ["As", 0.5905, 0.8869, 0.3772], ["As", 0.8841, 0.6211, 0.3773], ["Ga", 0.9969, 0.2388, 0.3393], ["In", 0.2494, 0.0029, 0.3377], ["Ga", 0.9998, 0.748, 0.335], ["In", 0.2449, 0.4977, 0.337], ["Ga", 0.5056, 0.2575, 0.3352], ["In", 0.7522, 0.9982, 0.3404], ["Ga", 0.5029, 0.7513, 0.3343], ["In", 0.7427, 0.4911, 0.3374], ["As", 0.1151, 0.125, 0.2946], ["As", 0.385, 0.375, 0.2946], ["As", 0.1151, 0.625, 0.2946], ["As", 0.385, 0.875, 0.2946], ["As", 0.6151, 0.125, 0.2946], ["As", 0.885, 0.375, 0.2946], ["As", 0.6151, 0.625, 0.2946], ["As", 0.885, 0.875, 0.2946], ["Ga", 0.0, 0.0, 0.2525], ["In", 0.25, 0.25, 0.2525], ["Ga", 0.0, 0.5, 0.2525], ["In", 0.25, 0.75, 0.2525], ["Ga", 0.5, 0.0, 0.2525], ["In", 0.75, 0.25, 0.2525], ["Ga", 0.5, 0.5, 0.2525], ["In", 0.75, 0.75, 0.2525], ["As", 0.1151, 0.375, 0.2104], ["As", 0.385, 0.125, 0.2104], ["As", 0.1151, 0.875, 0.2104], ["As", 0.385, 0.625, 0.2104], ["As", 0.6151, 0.375, 0.2104], ["As", 0.885, 0.125, 0.2104], ["As", 0.6151, 0.875, 0.2104], ["As", 0.885, 0.625, 0.2104], ["Ga", 0.0, 0.25, 0.1683], ["In", 0.25, 0.0, 0.1683], ["Ga", 0.0, 0.75, 0.1683], ["In", 0.25, 0.5, 0.1683], ["Ga", 0.5, 0.25, 0.1683], ["In", 0.75, 0.0, 0.1683], ["Ga", 0.5, 0.75, 0.1683], ["In", 0.75, 0.5, 0.1683], ["As", 0.1151, 0.125, 0.1262], ["As", 0.385, 0.375, 0.1262], ["As", 0.1151, 0.625, 0.1262], ["As", 0.385, 0.875, 0.1262], ["As", 0.6151, 0.125, 0.1262], ["As", 0.885, 0.375, 0.1262], ["As", 0.6151, 0.625, 0.1262], ["As", 0.885, 0.875, 0.1262], ["Ga", 0.9998, 0.0064, 0.0852], ["In", 0.2502, 0.2464, 0.0827], ["Ga", 0.9931, 0.5079, 0.0866], ["In", 0.249, 0.7533, 0.0843], ["Ga", 0.5014, 0.0001, 0.0834], ["In", 0.7445, 0.2524, 0.0821], ["Ga", 0.5086, 0.4934, 0.0861], ["In", 0.7445, 0.7504, 0.0831], ["As", 0.1119, 0.3879, 0.0472], ["As", 0.386, 0.1191, 0.0379], ["As", 0.1309, 0.902, 0.044], ["As", 0.3897, 0.615, 0.0481], ["As", 0.6096, 0.3795, 0.0379], ["As", 0.8957, 0.1363, 0.0413], ["As", 0.6034, 0.8713, 0.0376], ["As", 0.8763, 0.6184, 0.0422], ["Ga", 0.9938, 0.2889, 0.0013], ["In", 0.2896, 0.9738, 0.9896], ["Ga", 0.0091, 0.7585, 0.0177], ["In", 0.2584, 0.492, 0.005], ["Ga", 0.4735, 0.2679, 0.9973], ["In", 0.7763, 0.9821, 0.0092], ["Ga", 0.471, 0.7347, 0.9992], ["In", 0.7695, 0.4734, 0.9936], ["O", 0.0968, 0.0415, 0.6952], ["O", 0.6147, 0.1093, 0.4436], ["O", 0.7526, 0.5192, 0.7743], ["O", 0.594, 0.4622, 0.8215], ["O", 0.0283, 0.0973, 0.5972], ["O", 0.5469, 0.0467, 0.7203], ["Si", 0.6175, 0.1524, 0.5844], ["Ta", 0.9402, 0.3748, 0.6265], ["O", 0.3624, 0.9764, 0.9355], ["Si", 0.5931, 0.6921, 0.4777], ["O", 0.7587, 0.7456, 0.9534], ["O", 0.6267, 0.6749, 0.8163], ["O", 0.9009, 0.8171, 0.6827], ["O", 0.3487, 0.1342, 0.4605], ["O", 0.6736, 0.1547, 0.5417], ["O", 0.3898, 0.5443, 0.7024], ["O", 0.9212, 0.5019, 0.8209], ["O", 0.8468, 0.732, 0.5118], ["Si", 0.321, 0.6872, 0.8553], ["Si", 0.3711, 0.439, 0.5028], ["Si", 0.6629, 0.0153, 0.7436], ["Ta", 0.2534, 0.4251, 0.8709], ["Si", 0.068, 0.7883, 0.7885], ["Si", 0.2802, 0.9114, 0.5492], ["Si", 0.2866, 0.4562, 0.7082], ["Si", 0.3349, 0.7667, 0.781], ["Si", 0.153, 0.2814, 0.5121], ["O", 0.4507, 0.705, 0.8672], ["Si", 0.0823, 0.0755, 0.5553], ["Si", 0.5321, 0.9285, 0.8109], ["O", 0.8892, 0.2794, 0.5865], ["O", 0.9602, 0.4495, 0.749], ["O", 0.4805, 0.3943, 0.5268], ["O", 0.8022, 0.9493, 0.8647], ["Si", 0.7056, 0.5411, 0.6048], ["O", 0.0315, 0.3418, 0.5231], ["O", 0.259, 0.3705, 0.5168], ["O", 0.5073, 0.822, 0.6233], ["Si", 0.8667, 0.445, 0.7826], ["Si", 0.2851, 0.0109, 0.4675], ["O", 0.3914, 0.42, 0.4558], ["O", 0.4949, 0.0556, 0.8191], ["Si", 0.3464, 0.079, 0.9064], ["O", 0.3782, 0.7284, 0.74], ["O", 0.8292, 0.4993, 0.5136], ["O", 0.6384, 0.6318, 0.6313], ["O", 0.9109, 0.105, 0.8085], ["O", 0.3661, 0.1697, 0.7042], ["O", 0.2649, 0.5874, 0.8791], ["O", 0.233, 0.7942, 0.8575], ["Si", 0.657, 0.6638, 0.9369], ["O", 0.8359, 0.3099, 0.7875], ["Si", 0.2261, 0.2793, 0.9513], ["O", 0.3203, 0.9753, 0.5105], ["Si", 0.2948, 0.2321, 0.7378], ["O", 0.6888, 0.5361, 0.947], ["Si", 0.5814, 0.7311, 0.8561], ["O", 0.9121, 0.8608, 0.4503], ["O", 0.2034, 0.8234, 0.7743], ["O", 0.5884, 0.6117, 0.4397], ["O", 0.33, 0.3636, 0.7397], ["O", 0.4603, 0.1529, 0.8924], ["O", 0.1171, 0.0311, 0.7631], ["O", 0.5846, 0.867, 0.8482], ["O", 0.1507, 0.9542, 0.5562], ["O", 0.9422, 0.1672, 0.7389], ["O", 0.6944, 0.7845, 0.4632], ["Si", 0.4263, 0.0477, 0.698], ["O", 0.4854, 0.2755, 0.8226], ["O", 0.2032, 0.3789, 0.9193], ["O", 0.8047, 0.4699, 0.6264], ["Si", 0.5754, 0.2113, 0.9104], ["O", 0.9112, 0.8597, 0.9887], ["Si", 0.0702, 0.1266, 0.7321], ["O", 0.4374, 0.0138, 0.6541], ["O", 0.8796, 0.3533, 0.9768], ["O", 0.1211, 0.676, 0.9935], ["O", 0.7123, 0.1713, 0.6172], ["O", 0.229, 0.5944, 0.6252], ["Si", 0.5004, 0.3833, 0.573], ["O", 0.6483, 0.6275, 0.5134], ["O", 0.2554, 0.7273, 0.4695], ["O", 0.987, 0.6337, 0.7116], ["O", 0.8562, 0.3705, 0.4353], ["O", 0.7778, 0.9547, 0.5004], ["Si", 0.0386, 0.5673, 0.8309], ["O", 0.9272, 0.2419, 0.6558], ["O", 0.1401, 0.251, 0.4677], ["O", 0.33, 0.9587, 0.7164], ["O", 0.3557, 0.5721, 0.5128], ["Si", 0.7861, 0.0411, 0.9011], ["O", 0.9459, 0.8075, 0.9142], ["Si", 0.2276, 0.7075, 0.966], ["O", 0.3029, 0.7765, 0.5411], ["O", 0.068, 0.6538, 0.7949], ["O", 0.5572, 0.029, 0.5917], ["O", 0.7528, 0.9501, 0.7173], ["O", 0.4733, 0.7462, 0.4894], ["O", 0.2661, 0.392, 0.6678], ["O", 0.4165, 0.4378, 0.8679], ["Si", 0.8566, 0.8358, 0.9466], ["O", 0.6097, 0.4602, 0.5855], ["O", 0.6992, 0.8362, 0.656], ["O", 0.5574, 0.2326, 0.955], ["O", 0.0066, 0.8279, 0.7488], ["O", 0.8295, 0.0374, 0.5731], ["O", 0.158, 0.2311, 0.7302], ["O", 0.7745, 0.6178, 0.5736], ["O", 0.2993, 0.058, 0.8633], ["O", 0.1524, 0.9965, 0.4568], ["Ta", 0.1762, 0.9286, 0.7233], ["Si", 0.6301, 0.5592, 0.7912], ["Si", 0.8173, 0.8352, 0.4821], ["O", 0.3283, 0.3317, 0.9794], ["O", 0.7942, 0.9637, 0.9401], ["Ta", 0.2392, 0.4503, 0.6181], ["O", 0.523, 0.2533, 0.5856], ["O", 0.9035, 0.1079, 0.8904], ["O", 0.1707, 0.1765, 0.542], ["O", 0.8318, 0.2317, 0.4897], ["Si", 0.4692, 0.6398, 0.7215], ["O", 0.3233, 0.7947, 0.9859], ["O", 0.0133, 0.4845, 0.463], ["Ta", 0.9156, 0.3861, 0.4891], ["O", 0.3534, 0.9442, 0.5869], ["O", 0.2894, 0.5898, 0.9576], ["Ta", 0.8749, 0.1311, 0.6167], ["O", 0.2713, 0.2814, 0.8469], ["O", 0.0354, 0.6555, 0.8667], ["O", 0.5484, 0.5824, 0.7544], ["O", 0.3686, 0.938, 0.4374], ["Si", 0.7789, 0.6204, 0.528], ["O", 0.1282, 0.8062, 0.692], ["O", 0.8495, 0.0105, 0.6529], ["O", 0.9811, 0.0788, 0.5231], ["O", 0.5394, 0.7125, 0.6905], ["O", 0.0026, 0.4464, 0.6738], ["O", 0.6017, 0.3224, 0.8843], ["Ta", 0.3735, 0.1626, 0.8277], ["O", 0.6582, 0.6887, 0.891], ["Si", 0.0309, 0.5036, 0.7135], ["O", 0.089, 0.4008, 0.6042], ["Si", 0.8511, 0.1796, 0.7737], ["Si", 0.5273, 0.3779, 0.8496], ["O", 0.0097, 0.8578, 0.8231], ["O", 0.3817, 0.4234, 0.5927], ["O", 0.0737, 0.9631, 0.8795], ["Si", 0.5951, 0.7495, 0.6496], ["O", 0.3228, 0.6596, 0.809], ["O", 0.6264, 0.9287, 0.7773], ["Ta", 0.8162, 0.0929, 0.5237], ["Ta", 0.9455, 0.0057, 0.8491], ["Si", 0.4653, 0.9512, 0.6133], ["O", 0.1137, 0.2408, 0.9726], ["O", 0.4165, 0.8622, 0.7978], ["O", 0.167, 0.5091, 0.7227], ["Si", 0.0019, 0.7646, 0.7061], ["O", 0.1732, 0.7801, 0.9306], ["O", 0.7296, 0.1254, 0.7616], ["O", 0.5394, 0.708, 0.9549], ["O", 0.6769, 0.1187, 0.9036], ["O", 0.3172, 0.1637, 0.7774], ["Ta", 0.0908, 0.8004, 0.8856], ["Si", 0.343, 0.7065, 0.5033], ["O", 0.27, 0.1687, 0.9297], ["O", 0.1312, 0.4673, 0.8369], ["Si", 0.7986, 0.9065, 0.6762]]}, "definitions": "The barrier for holes is the channel's valence edge less the insulator's, and that for electrons is the insulator's conduction edge less the channel's. By our own rule, the glass's valence edge passes over one filled level for every 20 anions, which in oxides usually puts it 0.2 to 0.7 eV under the highest, and with nitrogen can put it further. Its conduction edge passes over up to as many empty levels that are spread over fewer than ten atoms.", "run_times": ["r²SCAN and HSE06 on the channel's crystal in our DFT code (8 atoms): 279 s on 16 vCPUs (AMD EPYC).", "melt, quench and vibrations of the glass with PET-MAD, 6 runs (124 atoms): 1,035 to 2,204 s each on 4 vCPUs (AMD EPYC, Intel Xeon).", "r²SCAN relaxation of the glass in our DFT code, 6 runs (124 atoms): 179 to 843 s each on 16 vCPUs (AMD EPYC).", "levels of the glass in our DFT code, once with HSE06 and twice with dielectric-dependent PBE0, 6 runs (124 atoms): 319 to 1,192 s each on 16 vCPUs (AMD EPYC, Intel Xeon).", "melt and quench of the insulator on the channel with PET-MAD, 10 runs (255 atoms): 562 to 2,476 s each on 16 vCPUs (AMD EPYC, Intel Xeon).", "r²SCAN relaxation of the stack in our DFT code, 10 runs (255 atoms): 266 to 487 s each on 16 vCPUs (AMD EPYC, Intel Xeon)."]}